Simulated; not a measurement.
{"formula": "Sr2TmSbO6", "space_group": "P2_1/c", "property": "electric field gradients and quadrupole couplings", "method": {"name": "r²SCAN", "program": "our DFT code", "known_error": "In our tests on 74 crystals, 83 quadrupole couplings of various elements lay typically 10% from the measured ones, and within 25% four times in five, though small ones can be far off."}, "notes": ["The gradients are for atoms at rest. Vzz is the tensor's principal value of largest size. A coupling is the size of eQVzz/h, for the isotope's tabulated quadrupole moment Q (Stone, IAEA, INDC(NDS)-0833, 2021). A site's number counts its element's sites in the structure's order.", "Spin–orbit coupling is left out, which can move the gradients at and beside Sb. In our tests it moved some heavy elements' by next to nothing, and Bi's in Bi₂Se₃ by over half.", "Any hyperfine field from the 4f moments of Tm is left out.", "The remaining notes are on the crystal's structure and ground state.", "Tm is calculated as trivalent, with its 4f electrons held in the core, so their moment and levels are left out. Its PAW file is pslibrary's, regenerated with an added f projector that was set by agreement with VASP.", "Tm's empty 4f level may really lie below the conduction band, and narrow the gap.", "The gap in r²SCAN is usually too narrow, unless a real 4f level lies inside it.", "The ground state's values with spin–orbit coupling are our DFT code's without it, plus the changes that VASP finds in r²SCAN, since our DFT code can't add it with our PAW files that hold 4f electrons in the core."], "caution": "The crystal's structure or ground state is in some doubt; see the notes after the results.", "structure": {"cell": {"a": 5.784, "b": 5.813, "c": 10.011, "beta": 125.12}, "sites": [["Sr", "4e", 0.2569, 0.0285, 0.7505], ["Tm", "2a", 0, 0, 0], ["Sb", "2d", 0.5, 0, 0.5], ["O", "4e", 0.1926, 0.016, 0.2626], ["O", "4e", 0.2664, 0.7059, 0.0363], ["O", "4e", 0.3343, 0.2286, 0.0377]], "relaxed_in": "r²SCAN", "starting_structure": "a calculated one from the Open Quantum Materials Database"}, "values": {"sites": {"Sr": {"Vzz_1e21_V_per_m2": -4.49, "asymmetry": 0.52, "isotope": "87Sr", "quadrupole_coupling_size_MHz": 33.1, "highest_NQR_line_MHz": 5.39}, "Tm": {"Vzz_1e21_V_per_m2": null}, "Sb": {"Vzz_1e21_V_per_m2": 0.71, "asymmetry": 0.79, "Vzz_axis": "at 52° to its shortest bond (to O)", "isotope": "121Sb", "quadrupole_coupling_size_MHz": 9.38, "highest_NQR_line_MHz": 2.57}, "O1": {"Vzz_1e21_V_per_m2": 6.94, "asymmetry": 0.15, "isotope": "17O", "quadrupole_coupling_size_MHz": 4.29, "highest_NQR_line_MHz": 1.28}, "O2": {"Vzz_1e21_V_per_m2": 6.84, "asymmetry": 0.21, "isotope": "17O", "quadrupole_coupling_size_MHz": 4.24, "highest_NQR_line_MHz": 1.26}, "O3": {"Vzz_1e21_V_per_m2": 6.84, "asymmetry": 0.21, "isotope": "17O", "quadrupole_coupling_size_MHz": 4.24, "highest_NQR_line_MHz": 1.26}}}, "ground_state": {"method": "r²SCAN", "program": "our DFT code", "energy_above_hull_meV_per_atom": 0, "magnetic_order_without_4f_moments": "none"}, "notes_on_the_results": {"notes": ["In 10²¹ V/m², Vzz comes out as +2.09 (asymmetry 0.35) at Tm. That isn't given as a value, since the 4f electrons are frozen as a round shell, which leaves out their own gradient.", "By Löwdin's projections, Sb's p orbital along the axis of Vzz holds 0.59 electrons, and the two across it 0.60 each on average. These counts move charge from anions to cations, so they compare only between sites with like neighbours, and to about 0.03 electron. In our tests an imbalance of under 0.2 electron followed the gradient poorly.", "The remaining notes are on the crystal's structure and ground state.", "Learned potentials relaxed some other structures of this formula and put them higher, and DFT didn't calculate them, so one may still be lower."]}, "run_times": {"this_property": ["Our DFT code, r²SCAN single point with electric field gradients (20 atoms, 150 k-points): 12 s on 16 vCPUs (AMD EPYC).", "Our DFT code, r²SCAN single point (20 atoms, 150 k-points): 14 s on 16 vCPUs (AMD EPYC).", "Together these used 6.9 vCPU-minutes."]}}